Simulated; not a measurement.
{"formula": "HfZrO4", "space_group": "P2_1", "property": "a dopant's or impurity's charge states, levels and formation energy", "of": {"defect": "Na on Zr's site"}, "series": ["Guests on Zr's site in HfZrO4 (P2_1)", "Na on Zr's site in different crystals"], "results": {"r²SCAN": {"method": {"name": "r²SCAN supercell at one k-point, searched from several starting structures in PBEsol, corrected for its size, and set against HSE06's band edges, with the energies of the states that are stable or nearly so from a larger supercell of 192 atoms", "program": "VASP 6.6.1 for the supercells and the alignment of the band edges, and our DFT code for the host's permittivities, gap in HSE06 and competing phases, with our own scripts for the search, the relaxations and the size correction", "known_error": "As it's run here, against 16 measured levels of s and p elements on a site (12 in Si or Ge), this method was 0.09 eV off on average, or 7% of the gap (34% at worst), where guessing mid-gap is 31% off. That passed our mark. It gave no value for 2 more. The tests of the method as it's run here weren't blind: the calculation, and our rules for which values count, were refined after results on those cases had been seen, though nothing was fitted to them. Localised holes have come out as much as 0.8 eV too deep, which for Zn in Ga₂O₃ was 108% of the measured depth. Formation energies were checked only for 8 interstitial 3d metals in Si, and were 0.43 eV (16%) from measured ones on average, and mostly too low.", "formation_energies": "They are VASP's, all raised by 0.11 eV, which is our DFT code's difference from it on single points at a charge of −3, each with its own elements. That is because VASP's PAW files here are lighter."}, "values": {"host_band_gap_in_HSE06_eV": 5.71, "stable_charges": [1, -1, -2, -3], "further_charges_may_be_stable": true, "transition_levels": [{"charges": "+1/-1", "above_valence_band_eV": 1.11, "below_conduction_band_eV": 4.6}, {"charges": "-1/-2", "rests_on": "the carrier's orbital in the distorted cell without it, which avoids self-interaction", "above_valence_band_eV": 1.31, "below_conduction_band_eV": 4.39}, {"charges": "-2/-3", "rests_on": "the carrier's orbital in the distorted cell without it, which avoids self-interaction", "above_valence_band_eV": 1.4, "below_conduction_band_eV": 4.31, "kind": "hole localised at the defect"}], "formation_energy_with_fermi_level_at_valence_band_top_eV": {"+1": 3.79, "0": 4.91, "-1": 6.0, "-2": 7.31, "-3": 8.71}, "formation_energy_with_fermi_level_in_mid_gap_eV": 0.15, "growth_for_these_energies": {"favours_the_defect": "most", "chemical_potentials_from_elements_at_0_K_eV": {"Na": -2.29, "Zr": -9.04}, "in_equilibrium_with": ["the phases into which the crystal would decompose, in its place", "O₂ gas at 1000 K and 1 bar", "solid Na₂HfO₃ (structure by analogy)", "solid ZrO₂ from the Materials Project", "solid HfO₂ from the Materials Project"]}, "unpaired_electrons": {"+1": 0, "-1": 0, "-2": 1, "-3": 0}, "capture_of_a_carrier": {"charge_before": -2, "captures": "electron", "zero_phonon_line_eV": 4.31, "relaxation_energy_eV": 1.26, "mean_phonon_energy_meV": 55, "huang_rhys_factor": 23.0, "classical_barrier_to_nonradiative_capture_eV": 1.83, "emission_peak_if_radiative_eV": 3.05, "emission_width_at_300_K_eV": 0.7}}, "bader_charges": {"method": "Bader's partition of r²SCAN's density in our DFT code, on VASP's structures and spins, in units of e. They are usually much smaller than formal charges.", "by_the_cell's_charge": {"+1": {"guest": 0.87, "atom_that_it_replaces": 2.69, "nearest_neighbours": [{"element": "O", "count": 6, "mean_charge": -1.14, "in_the_perfect_crystal": -1.36}]}, "−1": {"guest": 0.87, "atom_that_it_replaces": 2.69, "nearest_neighbours": [{"element": "O", "count": 7, "mean_charge": -1.17, "in_the_perfect_crystal": -1.36}]}, "−3": {"guest": 0.87, "atom_that_it_replaces": 2.69, "nearest_neighbours": [{"element": "O", "count": 7, "mean_charge": -1.34, "in_the_perfect_crystal": -1.36}]}}}, "second_code": {"method": "Our DFT code repeated the stable states in r²SCAN as single points on VASP's structures and spins, with its own PAW files and its own energies of the elements. It then searched each for a lower electronic state, with the spin free and the atoms held. The structures, the band edges, any change in a larger supercell and any hydrogen-like estimate are taken from the first calculation, so those aren't checked. For a localised carrier only the closed shell at its structure was repeated, since its energy is taken from that.", "levels_above_valence_band": {"(+1/−1)": {"VASP_eV": 1.11, "dft_eV": 1.12, "difference_as_percent_of_the_gap": 0.2}, "(−1/−2)": {"VASP_eV": 1.31, "dft_eV": 1.35, "difference_as_percent_of_the_gap": 0.7}, "(−2/−3)": {"VASP_eV": 1.4, "dft_eV": 1.41, "difference_as_percent_of_the_gap": 0.2}}, "formation_energy_from_the_elements_in_mid_gap": {"VASP_eV": 6.8, "dft_eV": 6.91, "difference_as_percent": 1.6}, "search_by_charge": {"+1": "It found no state more than 0.05 eV lower.", "−1": "It found no state more than 0.05 eV lower.", "−3": "It found no state more than 0.05 eV lower."}}, "g0w0": {"method": "Our DFT code ran G₀W₀ from r²SCAN, without spin–orbit coupling, on the host's own cell, with a k-mesh of 3×3×3, and on the defect's closed shells, with the supercell's 96 sites and one k-point. A closed shell's quasiparticle gives the level with the atoms held, and our own code corrects that for the cell's size, taking its charge as a point. VASP's energy of the relaxation that follows is added where an electron leaves, and subtracted where one arrives. A level that takes several electrons at once is the mean of its steps. These levels weren't converged in the cell's size or checked against measurements, and a d or f level can depend strongly on the functional from which G₀W₀ starts.", "host's_gap_eV": 6.01, "levels": {"(+1/−1)": {"r²SCAN's_level_as_percent_of_HSE06's_gap": 19, "G₀W₀'s_level_above_its_valence_band_eV": 1.1, "as_percent_of_its_gap": 18, "steps": [{"from_charge": 1, "to_charge": 0, "G₀W₀'s_level_with_the_atoms_held_eV": 5.05, "r²SCAN's_relaxation_energy_eV": 3.46, "change_in_a_larger_supercell_eV": -0.05}, {"from_charge": -1, "to_charge": 0, "G₀W₀'s_level_with_the_atoms_held_eV": 0.15, "r²SCAN's_relaxation_energy_eV": 0.5, "change_in_a_larger_supercell_eV": 0.01}]}}}}, "HSE06": {"method": {"name": "HSE06 supercell at one k-point, with the atoms relaxed from where r²SCAN left them after a search in PBEsol, and corrected for its size, with r²SCAN's changes of energy in a larger supercell of 192 atoms", "program": "Our DFT code, after the semilocal runs in VASP 6.6.1, with our own scripts for the search, the relaxations and the size correction", "known_error": "As it's run here, against 18 measured levels of s and p elements on a site (13 in Si or Ge), this method was 0.08 eV off on average, or 9% of the gap (36% at worst), and mostly too high, where guessing mid-gap is 32% off. That passed our mark. The tests of the method as it's run here weren't blind: the calculation, and our rules for which values count, were refined after results on those cases had been seen, though nothing was fitted to them. It usually binds a localised hole less deeply than the study in r²SCAN does."}, "values": {"host_band_gap_eV": 5.74, "stable_charges": [1, -1, -3], "transition_levels": [{"charges": "+1/-1", "above_valence_band_eV": 1.25, "below_conduction_band_eV": 4.49}, {"charges": "-1/-3", "above_valence_band_eV": 1.49, "below_conduction_band_eV": 4.25}], "further_charges_may_be_stable": true}}, "DD-RSH-CAM": {"method": {"name": "DD-RSH-CAM supercell at one k-point, with the atoms relaxed from where r²SCAN left them after a search in PBEsol, and corrected for its size, with r²SCAN's changes of energy in a larger supercell of 192 atoms", "program": "Our DFT code, after the semilocal runs in VASP 6.6.1, with our own scripts for the search, the relaxations and the size correction", "known_error": "As it's run here, against 16 measured levels of s and p elements on a site (13 in Si or Ge), this method was 0.10 eV off on average, or 10% of the gap (42% at worst), and mostly too high, where guessing mid-gap is 31% off. That passed our mark. It gave no value for 2 more. The tests of the method as it's run here weren't blind: the calculation, and our rules for which values count, were refined after results on those cases had been seen, though nothing was fitted to them. Localised holes have come out over 1 eV too deep, which for Li in MgO is over 150% of the measured depth."}, "values": {"host_band_gap_eV": 6.72, "stable_charges": [1, -1, -3], "transition_levels": [{"charges": "+1/-1", "above_valence_band_eV": 1.95, "below_conduction_band_eV": 4.77}, {"charges": "-1/-3", "above_valence_band_eV": 2.21, "below_conduction_band_eV": 4.51}], "further_charges_may_be_stable": true}}}, "formation_energy_from_the_elements_in_mid_gap": {"about": "The guest comes from its element at 0 K, and any atom that it replaces returns to its own, so no compound limits their chemical potentials. The Fermi level is in the middle of HSE06's gap, and each method has its own lowest charge there. The elements have r²SCAN's structures and magnetic orders in each method, but for weak moments and moves worth under 0.05 eV, and any change that r²SCAN found in a larger supercell is added in each. Unless it's noted otherwise, the r²SCAN and rev-vdW-DF2 values are VASP's, shifted by our DFT code's difference from it on single points in r²SCAN. The HSE06 value comes from the same code and supercells as its levels, with no dispersion forces. The rev-vdW-DF2 value comes from single points in VASP on r²SCAN's structures and spins, at each charge within 0.5 eV of the lowest in r²SCAN. HSE06's and rev-vdW-DF2's formation energies haven't been checked against measurements. HSE06's value rests on elemental Zr, and a hybrid is poorly suited to a metal with partly filled d bands.", "r²SCAN": {"program": "VASP, shifted towards our DFT code", "charge": -3, "energy_eV": 6.91}, "HSE06": {"program": "our DFT code", "charge": -3, "energy_eV": 7.08, "by_charge_with_fermi_level_at_valence_band_top_eV": {"+1": 10.2, "−1": 12.7, "−3": 15.68}}, "rev-vdW-DF2": {"program": "VASP, shifted towards our DFT code", "charge": -3, "energy_eV": 6.51}, "agreement": {"on_the_sign": "they agree", "spread_eV": 0.57, "spread_as_percent_of_the_mean_size": 8}}, "explaining_quantities": {"about": "These are for the first supercell, and the charges that came out stable, except those whose energy is only an estimate. Each functional relaxes from the last one's structure, and stops once it's predicted to gain under 8 meV more (16 in r²SCAN, after its first step), so distances may be a few hundredths of an Å off its own minimum, or still the last one's. One k-point can split bonds that should be equal, by as much as 6% for a soft centre in a narrow gap, and so a splitting of that size doesn't show a real distortion. A guest's move off its site may be false too. Orbitals are Kohn–Sham ones at the supercell's one k-point, which misses the band edges, and count from that functional's own valence-band top with no correction for the cell's charge, so they aren't transition levels. The nearest atoms needn't all be bonded.", "host_band_edges_on_r²SCAN's_structure_with_the_mean_potentials_aligned": {"r²SCAN": {"valence_band_top_eV": 0.0, "conduction_band_bottom_eV": 4.57}, "HSE06": {"valence_band_top_eV": -0.73, "conduction_band_bottom_eV": 4.98}}, "host_static_permittivity_in_r²SCAN_principal_values": [20.5, 24.6, 25.8], "r²SCAN": {"moments_and_shares": "within VASP's atomic spheres", "nearest_atoms_of_the_replaced_atom_Å": {"O": [2.04, 2.14, 2.14, 2.15, 2.17, 2.27, 2.27]}, "by_charge": {"+1": {"nearest_atoms_Å": {"O": [2.11, 2.2, 2.25, 2.26, 2.36, 3.17]}, "guest_off_its_site_Å": 0.33, "largest_move_of_a_host_atom_Å": 1.13, "the_cell's_moment_μB": 0, "highest_filled_orbital": {"eV": 0.08, "percent_on_the_guest": 0}, "lowest_empty_orbital": {"eV": 3.38, "percent_on_the_guest": 0}}, "-1": {"no_atom_moved_in_this_functional": true, "nearest_atoms_Å": {"O": [2.11, 2.22, 2.32, 2.34, 2.41, 2.45]}, "guest_off_its_site_Å": 0.25, "largest_move_of_a_host_atom_Å": 0.93, "the_cell's_moment_μB": 0, "highest_filled_orbital": {"eV": 0.09, "percent_on_the_guest": 0}, "lowest_empty_orbital": {"eV": 3.91, "percent_on_the_guest": 0}}, "-2": {"nearest_atoms_Å": {"O": [2.18, 2.23, 2.32, 2.32, 2.36, 2.37, 2.47]}, "guest_off_its_site_Å": 0.07, "largest_move_of_a_host_atom_Å": 0.3, "percent_of_the_trapped_carrier_on_the_guest": 0}, "-3": {"no_atom_moved_in_this_functional": true, "nearest_atoms_Å": {"O": [2.18, 2.24, 2.34, 2.36, 2.37, 2.39, 2.48]}, "guest_off_its_site_Å": 0.06, "largest_move_of_a_host_atom_Å": 0.29, "the_cell's_moment_μB": 0, "highest_filled_orbital": {"eV": 0.1, "percent_on_the_guest": 0}, "lowest_empty_orbital": {"eV": 4.63, "percent_on_the_guest": 0}}}}, "HSE06": {"moments_and_shares": "Hirshfeld's and Voronoi's, in our DFT code", "nearest_atoms_of_the_replaced_atom_Å": {"O": [2.04, 2.13, 2.14, 2.15, 2.16, 2.25, 2.26]}, "by_charge": {"+1": {"nearest_atoms_Å": {"O": [2.11, 2.21, 2.26, 2.27, 2.35, 3.14]}, "guest_off_its_site_Å": 0.32, "largest_move_of_a_host_atom_Å": 1.15, "the_cell's_moment_μB": 0, "highest_filled_orbital": {"eV": 0.13, "percent_on_the_guest": 1}, "lowest_empty_orbital": {"eV": 5.31, "percent_on_the_guest": 1}}, "-1": {"nearest_atoms_Å": {"O": [2.12, 2.23, 2.33, 2.36, 2.41, 2.45]}, "guest_off_its_site_Å": 0.25, "largest_move_of_a_host_atom_Å": 0.95, "the_cell's_moment_μB": 0, "highest_filled_orbital": {"eV": 0.08, "percent_on_the_guest": 1}, "lowest_empty_orbital": {"eV": 5.6, "percent_on_the_guest": 0}}, "-3": {"nearest_atoms_Å": {"O": [2.18, 2.24, 2.33, 2.36, 2.37, 2.4, 2.48]}, "guest_off_its_site_Å": 0.06, "largest_move_of_a_host_atom_Å": 0.29, "the_cell's_moment_μB": 0, "highest_filled_orbital": {"eV": 0.02, "percent_on_the_guest": 0}, "lowest_empty_orbital": {"eV": 5.81, "percent_on_the_guest": 0}}}}, "DD-RSH-CAM": {"moments_and_shares": "Hirshfeld's and Voronoi's, in our DFT code", "nearest_atoms_of_the_replaced_atom_Å": {"O": [2.03, 2.12, 2.12, 2.13, 2.16, 2.25, 2.29]}, "by_charge": {"+1": {"nearest_atoms_Å": {"O": [2.12, 2.21, 2.25, 2.29, 2.39, 3.13]}, "guest_off_its_site_Å": 0.33, "largest_move_of_a_host_atom_Å": 1.16, "the_cell's_moment_μB": 0, "highest_filled_orbital": {"eV": 0.04, "percent_on_the_guest": 1}, "lowest_empty_orbital": {"eV": 6.41, "percent_on_the_guest": 1}}, "-1": {"nearest_atoms_Å": {"O": [2.12, 2.22, 2.33, 2.39, 2.42, 2.44]}, "guest_off_its_site_Å": 0.25, "largest_move_of_a_host_atom_Å": 1.01, "the_cell's_moment_μB": 0, "highest_filled_orbital": {"eV": 0.04, "percent_on_the_guest": 1}, "lowest_empty_orbital": {"eV": 6.71, "percent_on_the_guest": 0}}, "-3": {"nearest_atoms_Å": {"O": [2.19, 2.25, 2.34, 2.35, 2.38, 2.4, 2.52]}, "guest_off_its_site_Å": 0.07, "largest_move_of_a_host_atom_Å": 0.29, "the_cell's_moment_μB": 0, "highest_filled_orbital": {"eV": 0.07, "percent_on_the_guest": 0}, "lowest_empty_orbital": {"eV": 6.82, "percent_on_the_guest": 0}}}}}, "structure": {"host": {"relaxed_in": "r²SCAN", "relaxed_by": "our DFT code", "cell": {"a": 5.051, "b": 5.078, "c": 5.266, "beta": 90.03}, "sites": [["Hf", "2a", 0.2324, 0, 0.032], ["Zr", "2a", 0.234, 0.501, 0.4687], ["O", "2a", 0.0368, 0.2497, 0.7328], ["O", "2a", 0.0386, 0.7501, 0.7708], ["O", "2a", 0.428, 0.1385, 0.3663], ["O", "2a", 0.4337, 0.6431, 0.1328]], "starting_structure": "an ordered model of a disordered alloy, made by putting other elements into a structure from the Materials Project or the Crystallography Open Database and relaxing it with the learned potential PET-OMat"}, "defect_in_r²SCAN": {"supercell_vectors_Å": [[-0.005, 0.0, 10.532], [10.099, 0.0, 5.265], [-0.002, 10.155, 5.266]], "the_16_nearest_atoms_from_the_guest_by_charge_Å": {"+1": [["O", 1.91, 0.8, -0.14], ["O", -0.77, -1.37, 1.41], ["O", -1.07, -1.31, -1.41], ["O", -1.2, 1.37, -1.31], ["O", -0.8, 1.36, 1.62], ["O", 1.52, 0.83, -1.6], ["O", 1.93, -1.75, 1.8], ["O", -3.02, 0.67, 0.75], ["Zr", -2.0, 2.5, 0.24], ["Hf", -2.03, -0.02, 2.52], ["Zr", -2.01, -2.53, 0.24], ["O", 1.34, -2.96, -0.89], ["Hf", -2.03, 0.02, -2.7], ["Hf", 0.22, 2.57, -2.35], ["Hf", 0.12, -2.47, -2.55], ["O", 1.36, 0.74, 3.29]], "-1": [["O", 1.82, 0.97, -0.07], ["O", -0.87, -1.21, 1.49], ["O", -1.26, -1.22, -1.36], ["O", -1.26, 1.5, -1.24], ["O", 1.45, 1.0, -1.54], ["O", -0.89, 1.49, 1.67], ["O", 1.17, -2.07, -0.58], ["Zr", -2.11, -2.38, 0.29], ["O", 1.87, -1.61, 2.03], ["O", -3.11, 0.81, 0.81], ["Hf", 0.19, -2.42, -2.3], ["Hf", -2.11, 0.12, 2.59], ["Hf", -2.1, 0.14, -2.63], ["Zr", -2.1, 2.64, 0.29], ["Hf", 0.13, 2.73, -2.3], ["O", 1.26, 0.86, 3.36]], "-2": [["O", 1.78, 0.83, 0.96], ["O", -1.03, -1.25, 1.53], ["O", -1.43, -1.29, -1.29], ["O", 1.13, 0.91, -1.81], ["O", -1.47, 1.42, -1.18], ["O", 1.01, -2.08, -0.54], ["O", -1.08, 1.43, 1.71], ["O", 1.73, -1.76, 2.13], ["Hf", 0.0, -2.48, -2.23], ["Zr", -2.27, -2.42, 0.36], ["Hf", 0.03, 2.56, -2.23], ["Hf", -2.28, 0.08, -2.57], ["Zr", -2.27, 2.57, 0.34], ["Hf", -2.3, 0.06, 2.64], ["O", -3.33, 0.76, 0.89], ["O", 1.04, 3.38, -0.53]], "-3": [["O", 1.79, 0.81, 0.93], ["O", -1.09, -1.26, 1.5], ["O", 1.1, 0.93, -1.84], ["O", 0.96, -2.07, -0.58], ["O", -1.49, -1.3, -1.31], ["O", -1.51, 1.41, -1.2], ["O", -1.15, 1.41, 1.68], ["O", 1.66, -1.77, 2.1], ["Hf", -0.05, -2.49, -2.27], ["Zr", -2.34, -2.44, 0.32], ["Hf", -0.03, 2.56, -2.27], ["Zr", -2.34, 2.55, 0.3], ["Hf", -2.33, 0.07, -2.6], ["Hf", -2.36, 0.04, 2.61], ["O", 0.97, 3.37, -0.56], ["O", -3.4, 0.74, 0.86]]}}}, "notes": {"on all the methods": ["Charges from +1 to −3 were calculated, in a supercell of 96 atoms whose images lie 10.5 Å apart. There, at one mean-value k-point, away from Γ, VASP relaxed 117 defect structures with PBEsol, and then, with r²SCAN, the best at each charge that the defect held. A relaxation stops, often at its first step in the second functional, once it is predicted to gain under 4 meV more in the first or 8 meV in the second (16 after its first step), and that gain is counted. One that runs out of steps may have up to 50 meV left. The size correction (after Kumagai and Oba) uses a static permittivity of 20 to 26 by axis. Of the structures in PBEsol, 44 began from random distortions, at charges of +1, 0, −1, −2 and −3, and 23 of these came to no usable end. Where PBEsol left other forms near the best there, the lowest few were relaxed in r²SCAN too. Last, at +1, 16 in PBEsol began with two of the host's O atoms joined, which led to a lower state at a charge of +1. That stage, with its finds carried to nearby charges, lowered the first supercell's own state by 0.25 eV at +1 and 0.86 eV at 0.", "This Na has no valence electron left to give once the defect's charge is −3, so at −1 and +1 the further holes are on the host's atoms.", "Only the nearest neighbours are listed, so longer bonds may be left out.", "Every value leaves out spin–orbit coupling, which in r²SCAN narrows the host's gap by 0.03 eV (1%).", "The host was relaxed with its symmetry kept. On a coarser k-mesh that both codes took, VASP's gap with the supercell's PAW files differs from our DFT code's in HSE06 by −0.027 eV (−0.5%), and in DD-RSH-CAM by −0.045 eV (−0.7%). The conduction-band bottom is set by our DFT code's gap, so depths below it from VASP's cells would change by as much against VASP's own.", "DD-RSH-CAM's share of exact exchange comes from the electronic permittivity in r²SCAN, and wasn't made self-consistent. Fitted to the screening in the random-phase approximation on r²SCAN's bands, its inverse range is 1.51 Å⁻¹.", "The search can still miss a lower structure. In 91 settled defects of a random sample, twelve further random starting structures at each charge that they held lowered the least energy at some Fermi level by over 0.1 eV in 11, in r²SCAN's first supercell. The median of those falls was 0.4 eV (17% of the gap), and the largest 1.9 eV. Counting unstable charges too, 27 of 424 states fell by over 0.1 eV. This record's values include no such further random structures.", "At a charge of +1, the search's last stage replaced its earlier state, for a gain of under 0.5 eV. That earlier state could still be the lower in a larger supercell or a hybrid.", "To scale any error here, 0.1 eV is 1.8% of this crystal's gap in HSE06. The tests and other runs of ours that the methods' notes cite mostly used earlier builds of the programs."], "on r²SCAN": ["Aligned by the mean electrostatic potential, HSE06's valence-band top lies 0.73 eV below r²SCAN's, and its conduction-band bottom 0.41 eV above r²SCAN's, whose gap is 4.57 eV with the supercell's settings. Unless it is said below, a deep level stays put while those edges move, so its depth changes by that edge's shift.", "With r²SCAN, VASP also relaxed the states that are stable or nearly so in a larger supercell, of 192 atoms whose images lie 14.3 Å apart, and corrected them likewise. That changed their energies by +0.02 eV at +1, −0.02 eV at 0, −0.02 eV at −1, 0.00 eV at −2, +0.01 eV at −2 with the hole trapped and +0.02 eV at −3. The results include those changes, while the structures and the relaxation that follows a capture are the first cell's. Any other charge takes the change of the nearest one that was repeated without a trapped carrier. Counting from the valence-band top, the first cell alone gave (+1/−1) unsettled at 1.13 eV; (−1/−2) at 1.28 eV; (−2/−3) at 1.39 eV.", "The level (+1/−1) takes more than one electron at once, but there the charge 0 lies 0.02 eV higher, so near that a negative U isn't shown. At the level (−2/−3) the hole is localised on a single O (one with 1 Hf, 1 Na and 1 Zr neighbours). Its energy is taken from the orbital that it empties, in the distorted cell with that orbital filled, since r²SCAN would spread it out, and moves with the valence-band top from r²SCAN to HSE06.", "At a charge of −3, it has 7 O at 2.18 to 2.48 Å, where Zr had 7 O at 2.04 to 2.26 Å. At a charge of −2 the defect has the localised hole. 72% of its orbital is on one O, with 8% on another O nearby. The first O's bond to Zr, of 1.99 Å, lengthens by 0.18 Å, its bond to Hf, of 2.01 Å, lengthens by 0.14 Å, and its bond to Na, of 2.18 Å, hardly changes.", "These energies put the crystal 19 meV per atom above its competing phases of other formulas, which is within the functional's error, so it is taken as level with them, which narrows the chemical potentials' range or fixes them.", "At a charge of −2 the defect can capture an electron from the conduction-band bottom, which frees 4.31 eV. The atoms then move, by 2.4 amu^½ Å in mass-weighted distance, and give 1.26 eV to phonons, so the emission peaks at 3.05 eV. Of that relaxation, 0.33 eV is the correction for the cell's size, mostly for the ions' polarisation beyond it. The motion and its forces are only those within the cell. By the forces that set off that motion, the phonons' mean energy is 55 meV, and so the Huang–Rhys factor is 23. That makes the band 0.62 eV wide at half its height in the cold, and 0.70 eV at 300 K. The two states' parabolas cross 1.8 eV up, which is the classical barrier to capture without light. Any error in HSE06's gap passes into these energies. Stiff modes rule the phonons' mean energy, so the Huang–Rhys factor is a lower bound. The electron is taken from its band's edge, though by this method it first traps itself in this crystal, by 0.38 eV, which would lower the zero-phonon line by as much. In our tests of an earlier version of this method in GaN, emission peaks were 0.15 to 0.9 eV too low, or 4 to 26% of its gap.", "By this method a hole also traps itself in the perfect crystal, by 0.58 eV, so no more than the rest of its depth binds it to the defect.", "O₂ is taken as no richer than at 1000 K and 1 bar, and all else is at 0 K. With the Fermi level less than 2.80 eV below the conduction-band bottom its energy is below zero, so it would form until it had pushed the Fermi level back.", "The charge −2 is stable by only 0.04 eV, which is within this method's error, so it may not be stable at all. HSE06 often makes so wide a gap too narrow, by a few tenths of an eV or, in the widest, by over 2 eV, so levels may lie further from one edge or both than is given, and one just inside the true gap may be missed. The edges' error also passes into the formation energies of charged states, and of those with a shallow or localised carrier.", "The chemical potentials rest on energies at 0 K in r²SCAN, by our DFT code, of the elements, the host and any competing phases, each relaxed within its symmetry and searched for lower magnetic states in small cells. Those phases were picked from lists of known and predicted crystals by earlier calculations and learned potentials' estimates, so one may have been missed. Unmeasured cells that seem to be only the host with a little of the guest weren't counted.", "The potentials depend on a compound of which our lists have no measured structure. If it isn't really so stable, the defect would usually cost less.", "Between the charges +1 and −1 this Na's Bader charge changes by only 0.01 e, so the carriers that make that difference probably lie mostly on the host's atoms.", "Between the charges −1 and −3 this Na's Bader charge changes by only 0.01 e, so the carriers that make that difference probably lie mostly on the host's atoms."], "on HSE06": ["Our DFT code then relaxed the perfect cell and seven of the defect's structures in HSE06, on the same lattice. The perfect cell's atoms moved by up to 0.02 Å, which gained 0.13 eV, and the defect's structures were given the same moves beforehand. The valence-band top and the gap of 5.74 eV are HSE06's by our DFT code for the crystal's own cell, whose atoms were relaxed likewise, but on a k-mesh and with its symmetry kept. That widened the gap by 0.03 eV.", "At each structure's end our DFT code searched for a lower electronic state, with the net spin free. The atoms were held in that search, so it can miss a state that is lower only once they have moved. For the states that count it found none more than 0.03 eV lower.", "With r²SCAN, VASP also relaxed the states that are stable or nearly so in a larger supercell, of 192 atoms whose images lie 14.3 Å apart, and corrected them likewise. That changed their energies by +0.02 eV at +1, −0.02 eV at 0, −0.02 eV at −1, +0.01 eV at −2 and +0.02 eV at −3. HSE06 wasn't run in that cell, and its energies at those charges are given the same changes. Any other charge takes the change of the nearest one that was repeated without a trapped carrier. Where its own hole is spread and not trapped, that state takes the change of the one without it.", "As the Fermi level rises through the gap, the defect's charge goes from +1 to −1, then −3. (+1/−1) lies 1.25 eV above the valence-band top and 4.49 eV below the conduction-band bottom. It takes more than one electron at once (negative U), and there the charge 0 lies 0.24 eV higher. (−1/−3) lies 1.49 eV above the valence-band top and 4.25 eV below the conduction-band bottom. It takes more than one electron at once (negative U), and there the charge −2 lies 0.30 eV higher.", "Counting from the valence-band top, the study from r²SCAN's energies, in HSE06's gap of 5.71 eV on r²SCAN's structure, has (+1/−1) at 1.11 eV; (−1/−2) at 1.31 eV; (−2/−3) at 1.40 eV. That study's energy at a charge of −2 isn't plain r²SCAN's, whose self-interaction tends to spread a carrier. The trapped hole's energy is taken from its orbital, as calculated in the same structure without that carrier.", "At a charge of −3, it has 7 O at 2.18 to 2.48 Å, where Zr had 7 O at 2.03 to 2.26 Å.", "The defect's own relaxation in HSE06 gained 0.08 eV at +1, 0.06 eV at 0, 0.04 eV at −1, 0.21 eV at −2 and 0.01 eV at −3. With self-interaction taken out, the study in r²SCAN traps a hole 1.40 eV from the valence-band top, at a charge of −2. Methods can differ by half an eV or more on such a carrier, even on one structure.", "The following capture's numbers are only for information, and aren't settled, since one of its two states isn't counted as stable. At a charge of −1 the defect can capture an electron from the conduction-band bottom, which frees 3.95 eV. The atoms then move, by 5.8 amu^½ Å in mass-weighted distance, and give 4.19 eV to phonons, which is more than that, so it gives off no light. Of that relaxation, 0.27 eV is the correction for the cell's size, mostly for the ions' polarisation beyond it. The motion and its forces are only those within the cell. By the forces that set off that motion, the phonons' mean energy is 43 meV, and so the Huang–Rhys factor is 98. The two states' parabolas cross 0.00 eV up, which is the classical barrier to capture without light. Any error in HSE06's gap passes into these energies. This capture is at the level (−1/−2), 1.79 eV above the valence-band top and 3.95 eV below the conduction-band bottom. That isn't among the levels above, since the state at a charge of −2 misses being stable by 0.30 eV where it comes nearest. In that state, with one unpaired electron and 79% of the atoms' spin on one O, it has 7 O at 2.18 to 2.47 Å, where Zr had 7 O at 2.03 to 2.26 Å.", "HSE06 often makes so wide a gap too narrow, by a few tenths of an eV or, in the widest, by over 2 eV, so levels may lie further from one edge or both than is given, and one just inside the true gap may be missed.", "The search didn't go past a charge of +1, at which two O are bonded to each other. Such a state can often take a further hole, so a higher charge may be stable."], "on DD-RSH-CAM": ["Our DFT code then relaxed the perfect cell and seven of the defect's structures in DD-RSH-CAM, on the same lattice. The perfect cell's atoms moved by up to 0.06 Å, which gained 0.25 eV, and the defect's structures were given the same moves beforehand. The valence-band top and the gap of 6.72 eV are DD-RSH-CAM's by our DFT code for the crystal's own cell, whose atoms were relaxed likewise, but on a k-mesh and with its symmetry kept. That widened the gap by 0.06 eV. DD-RSH-CAM's share of exact exchange falls from 100% at short range to 20% at long range, which is the inverse of the crystal's electronic permittivity, and is half way between at 0.3 Å. Where a band edge is made of d levels whose shell isn't full, DD-RSH-CAM's gap can be far too wide: by 1 to 3 eV in the monoxides from MnO to NiO (Liu et al., 2020, J. Phys.: Condens. Matter 32, 015502). In our tests it is 0.7 eV too wide in TiO₂, whose shell is empty, and in LiCoO₂, whose cobalt has no moment, it is 6.5 eV where HSE06 gives 4.2.", "At each structure's end our DFT code searched for a lower electronic state, with the net spin free. The atoms were held in that search, so it can miss a state that is lower only once they have moved. For the states that count it found none more than 0.03 eV lower.", "With r²SCAN, VASP also relaxed the states that are stable or nearly so in a larger supercell, of 192 atoms whose images lie 14.3 Å apart, and corrected them likewise. That changed their energies by +0.02 eV at +1, −0.02 eV at 0, −0.02 eV at −1, +0.01 eV at −2 and +0.02 eV at −3. DD-RSH-CAM wasn't run in that cell, and its energies at those charges are given the same changes. Any other charge takes the change of the nearest one that was repeated without a trapped carrier. Where its own hole is spread and not trapped, that state takes the change of the one without it.", "As the Fermi level rises through the gap, the defect's charge goes from +1 to −1, then −3. (+1/−1) lies 1.95 eV above the valence-band top and 4.77 eV below the conduction-band bottom. It takes more than one electron at once (negative U), and there the charge 0 lies 0.15 eV higher. (−1/−3) lies 2.21 eV above the valence-band top and 4.51 eV below the conduction-band bottom. It takes more than one electron at once (negative U), and there the charge −2 lies 0.10 eV higher.", "Counting from the valence-band top, the study from r²SCAN's energies, in HSE06's gap of 5.7 eV, has (+1/−1) at 1.11 eV; (−1/−2) at 1.31 eV; (−2/−3) at 1.40 eV. That puts (+1/−1) 4.60 eV, (−1/−2) 4.39 eV and (−2/−3) 4.31 eV below HSE06's conduction-band bottom. That study's energy at a charge of −2 isn't plain r²SCAN's, whose self-interaction tends to spread a carrier. The trapped hole's energy is taken from its orbital, as calculated in the same structure without that carrier.", "At a charge of −3, it has 7 O at 2.19 to 2.52 Å, where Zr had 7 O at 2.03 to 2.29 Å.", "The defect's own relaxation in DD-RSH-CAM gained 0.12 eV at +1, 0.13 eV at 0, 0.08 eV at −1, 0.05 eV at −2 and 0.03 eV at −3. With self-interaction taken out, the study in r²SCAN traps a hole 1.40 eV from the valence-band top, at a charge of −2. Methods can differ by half an eV or more on such a carrier, even on one structure.", "The following capture's numbers are only for information, and aren't settled, since one of its two states isn't counted as stable. At a charge of −1 the defect can capture an electron from the conduction-band bottom, which frees 4.41 eV. The atoms then move, by 5.9 amu^½ Å in mass-weighted distance, and give 4.50 eV to phonons, which is more than that, so it gives off no light. Of that relaxation, 0.27 eV is the correction for the cell's size, mostly for the ions' polarisation beyond it. The motion and its forces are only those within the cell. By the forces that set off that motion, the phonons' mean energy is 33 meV, and so the Huang–Rhys factor is 135. The two states' parabolas cross 0.00 eV up, which is the classical barrier to capture without light. Any error in DD-RSH-CAM's gap passes into these energies. This capture is at the level (−1/−2), 2.31 eV above the valence-band top and 4.41 eV below the conduction-band bottom. That isn't among the levels above, since the state at a charge of −2 misses being stable by 0.10 eV where it comes nearest. In that state, with one unpaired electron and 84% of the atoms' spin on one O, it has 7 O at 2.19 to 2.52 Å, where Zr had 7 O at 2.03 to 2.29 Å.", "The search didn't go past a charge of +1, at which two O are bonded to each other. Such a state can often take a further hole, so a higher charge may be stable."]}, "run_times": ["HSE06 single point, with a search for lower states, in our DFT code, 2 runs (96 atoms): 864 to 1,075 s each on 8 vCPUs (AMD EPYC).", "HSE06 relaxation, with a search for lower states, in our DFT code, 8 runs (96 atoms): 781 to 5,293 s each on 8 vCPUs (AMD EPYC, Intel Xeon).", "HSE06 band edges of the host in our DFT code (12 atoms): 17 s on 16 vCPUs (AMD EPYC).", "HSE06 relaxation of the host's own cell in our DFT code (12 atoms): 60 s on 8 vCPUs (Intel Xeon).", "HSE06 band edges of the host in our DFT code (12 atoms): 54 s on 8 vCPUs (Intel Xeon).", "DD-RSH-CAM single point, with a search for lower states, in our DFT code, 2 runs (96 atoms): 2,317 to 2,853 s each on 8 vCPUs (Intel Xeon).", "DD-RSH-CAM relaxation, with a search for lower states, in our DFT code, 8 runs (96 atoms): 2,757 to 6,748 s each on 8 vCPUs (AMD EPYC, Intel Xeon).", "DD-RSH-CAM band edges of the host in our DFT code (12 atoms): 31 s on 16 vCPUs (AMD EPYC).", "DD-RSH-CAM relaxation of the host's own cell in our DFT code (12 atoms): 119 s on 8 vCPUs (AMD EPYC).", "DD-RSH-CAM band edges of the host in our DFT code (12 atoms): 67 s on 8 vCPUs (AMD EPYC).", "HSE06 single point of a reference in our DFT code, 2 runs (1 to 2 atoms): 18 to 41 s each on 8 vCPUs (AMD EPYC).", "r²SCAN single point, with a search for lower states, in our DFT code, 5 runs (96 atoms): 68 to 160 s each on 8 vCPUs (AMD EPYC, Intel Xeon).", "r²SCAN single point of a reference in our DFT code, 2 runs (1 to 2 atoms): 4 to 8 s each on 8 vCPUs (AMD EPYC).", "G₀W₀ of the host in our DFT code (12 atoms): 27 s on 16 vCPUs (AMD EPYC).", "G₀W₀ of a doped supercell in our DFT code, 2 runs (96 atoms): 341 to 419 s each on 16 vCPUs (Intel Xeon)."]}